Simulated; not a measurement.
{"formula": "Ca2Zn6Ge3", "space_group": "P-62m", "property": "orbital make-up of the electronic states", "method": {"name": "r²SCAN, with Löwdin's projections of the states", "program": "our DFT code", "known_error": "In our tests on 61 crystals, our DFT code and VASP agreed within 0.05 eV on a centre and 1 point on a share nine times in ten, but another choice of orbitals often changes a share by 10 to 60% of itself, and typically moves a centre by 0.1 eV, or by 0.3 for an early metal's d and 0.7 for a metal's p."}, "notes": ["Our DFT code projects the states on free atoms' orbitals, made orthogonal by Löwdin's method, and our own script averages over energy, so counts and shares are approximate.", "A shell's centre is the mean energy of the middle 80% of its filled states, over all its element's atoms, and its marks are the means around their 10% and 90% points. Its count includes its share of the bonds, so a formally empty shell has one too.", "In our tests against measurement (in arXiv:1505.05245 and arXiv:2007.11150), r²SCAN put the d states of Zn and Cd 1.6 to 3.2 eV too high.", "Energies are from the Fermi level, and states are counted down to −17 eV. A shell may have gaps between its marks, so its centre is a mean and needn't be a level. Weight in a distant band can pull a mark far out, and the centre too.", "Densities of states are of both spins, and are converged to about 5%, except beside narrow peaks and in dips. Those at the Fermi level are averaged over about 0.1 eV, so beside a steep edge they take in its tail.", "The empty d shell of Ca is projected on for the shares, and not for the counts.", "The d shell of Ca is wide enough to take in part of the neighbours' states, so its weight at the Fermi level can be too high."], "caution": "Some of these results are doubtful; see the notes after them.", "structure": {"cell": {"a": 7.558, "c": 4.143}, "sites": [["Ca", "2c", "1/3", "2/3", 0], ["Zn", "3f", 0.1894, 0, 0], ["Zn", "3g", 0.7041, 0, 0.5], ["Ge", "3g", 0.3701, 0, 0.5]], "relaxed_in": "r²SCAN", "starting_structure": "a calculated one, made by putting other elements into a structure from the Materials Project or the Crystallography Open Database and relaxing it with the learned potential PET-OMat"}, "values": {"filled_shells": {"Zn 3d": {"electrons_per_atom": 10.0, "centre_eV": -7.7, "lower_mark_eV": -8.1, "upper_mark_eV": -7.2}, "Ge 4s": {"electrons_per_atom": 1.7, "centre_eV": -8.97, "lower_mark_eV": -10.6, "upper_mark_eV": -3.9}, "Ge 4p": {"electrons_per_atom": 4.2, "centre_eV": -2.96, "lower_mark_eV": -6.4, "upper_mark_eV": -0.9}}, "states_at_the_fermi_level_per_eV_per_atom": 0.18, "mean_states_per_eV_per_atom_in_ranges_from_the_fermi_level": {"−1.5 to 0 eV": 0.3, "−0.3 to 0 eV": 0.19, "0 to 0.3 eV": 0.19, "0 to 1.5 eV": 0.18}, "shares_at_the_fermi_level_percent": {"Ca 3d": 31, "Ge 4p": 25, "Zn 3d": 2, "Ge 4s": 1, "the rest": 40}, "states_at_the_fermi_level_per_eV_per_atom_of_its_element": {"Ca 3d": 0.31, "Zn 3d": 0.006, "Ge 4s": 0.007, "Ge 4p": 0.17}}, "ground_state": {"method": "r²SCAN", "program": "our DFT code", "energy_above_hull_meV_per_atom": 0, "magnetic_order": "none"}, "notes_on_the_results": {"notes": ["Within 1.5 eV of the Fermi level the density of states, per eV and atom and averaged over about 0.1 eV, is highest (0.46) at the lower end of that range. Within 1.5 eV of the Fermi level it is lowest (0.15) at +0.60 eV.", "The rest of the states lies in shells that aren't named, such as most elements' outer s, or in no orbital, as between the atoms. At the Fermi level it is so large that the named shells are a poor description. Most metals' empty p shells aren't projected on, so their neighbours' counts and shares take in part of that weight."]}, "run_times": {"this_property": ["Our DFT code, r²SCAN single point with density of states, 2 runs (11 atoms, 324 k-points, 1,600-point k-mesh for the density of states): 28 to 29 s each on 16 vCPUs (AMD EPYC).", "Of these, the runs added for the analysis of the shells (methods run: r²SCAN) used 7.7 vCPU-minutes.", "Of these, the runs added for the analysis of the Fermi level (methods run: r²SCAN) used 7.5 vCPU-minutes.", "A calculation may also rest on runs that weren't added for it."]}}